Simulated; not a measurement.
{"compound": "BiF5", "formula": "BiF5", "g_per_mol": 304.0, "ligands_with_charges_guessed_from_their_bond_lengths": {"F": "[F-]"}, "crystal": "The start is a measured structure (Hebecker, 1971, Zeitschrift fuer Anorganische und Allgemeine Chemie 384 111; COD 1537392). As it's used here, it's in I4/m and is made of endless chains, with 1 BiF5 in a primitive cell.", "method": "Plane-wave PAW DFT in VASP 6.6.1, at 520 eV, without spin–orbit coupling. rev-vdW-DF2 relaxed the crystal, with its cell and in its starting symmetry unless a mode at Γ proved clearly unstable, and the free molecule. r²SCAN-D4, r²SCAN+rVV10 and, in all but the dearest crystals, PBE0-D4 are single points on those structures. The compound is taken to stay this crystal and to evaporate whole: melting, other crystal forms, the loss of a ligand and decomposition weren't calculated, so a value doesn't show that it can be sublimed. Each molecule is in a cube that keeps it over 9 Å from its images, with a dipole correction. The crystal's k-mesh is 4×3×3 for its energies, in a primitive cell of 4.3×5.1×5.1 Å. PBE0's exact exchange is cut off at 7 Å in both phases. No other size of molecule was tried in the vapour. Every method shares rev-vdW-DF2's harmonic vibrations. The crystal has no thermal expansion or disorder, which overstates the entropy of sublimation and the pressure. The gas is ideal, with one conformer and any mirror image. Above its melting point the real pressure is the liquid's, which is lower. The vibrations come from finite differences, of 0.007 Å in the gas and 0.007 Å in the crystal, in a cell of 90 atoms at one k-point, with Phonopy and no dipole–dipole correction. Imaginary modes count as real, and none as under 8 cm⁻¹.", "known_errors": ["In a check against measurements, rev-vdW-DF2 met our marks for enthalpies and temperatures, but missed our mark for changes between like compounds. They're mostly halides, carbonyls, cyclopentadienyls and β-diketonates, with no amide or alkoxide. Some vibrations, single points and gases' shapes were redone after its first scores.", "On 69 measured crystals the enthalpy's mean error was 13% in rev-vdW-DF2, 13% in r²SCAN-D4, 19% in r²SCAN+rVV10 and 11% in PBE0-D4, with biases of +8%, +3%, +17% and +3%. Part of that is the measurements', as two of one compound differ by 13% on average, in the 39 that have several. In rev-vdW-DF2 the change between 92 like pairs was off by 14 kJ/mol (81% of its mean size), with the right sign in 40 of the 53 changes of 10 kJ/mol or more.", "On 29, the kelvins at which a measured pressure is reached were off by 8%, 12%, 8% and 12%, in that order of methods, and the pressures by a mean 1.0, 1.6, 1.0 and 1.7 powers of ten. For the 16 metal-organics, hypothetical packings included, log10 of the calculated pressure over the measured one averaged +1.2, +1.9, +0.1 and +2.4, and 9 M(acac)3's entropies of sublimation were 12 to 20% too high, which r²SCAN+rVV10's high enthalpies offset.", "Hypothetical packings were off by 24% in 25 enthalpies and 15% in 6 temperatures, in rev-vdW-DF2. The worst temperature, ZrBr4's, was off by -44%.", "A second DFT program, our DFT code, repeated 44 early crystals' static energies on the same structures. It differed by a mean 1.5% in r²SCAN+rVV10, but was always lower in rev-vdW-DF2: by 4 to 7% for compounds with carbon, and by up to 18% for halides.", "In small crystals, 680 eV (six tested) or finer grids (five) moved the static energies by 0.6% at most. Another 3 Å on the least vacuum and the mesh's least repeat (eleven) moved them by up to 0.3%, or 2% in SbI3. A larger cell for the vibrations moved six crystals' entropies by up to 1.6%, and their lowest optical modes by up to 7%, but in 39 whose first cell had forces of over 0.04 eV/Å it moved the entropy by up to 6%, and in 17 of those a low mode by 10 to 58%. ", "For a random 30 early molecules of over 35 atoms, a longer search of the gas's shapes, from another seed, gained at most 0.6 kJ/mol (0.3% of the static energy). "], "spin": {"net_unpaired_electrons": "0", "about": "No other spin of the crystal's own molecule was calculated."}, "sublimation": [{"change": "BiF5, crystal → BiF5, gas", "static_energy_kJ_per_mol": {"rev-vdW-DF2": 92.1, "r²SCAN-D4": 114.8, "r²SCAN+rVV10": 124.4, "PBE0-D4": 106.5, "range": "32.3 kJ/mol, 30% of their mean size"}, "enthalpy_at_298_K_kJ_per_mol": {"rev-vdW-DF2": 87.3, "r²SCAN-D4": 110.1, "r²SCAN+rVV10": 119.6, "PBE0-D4": 101.8, "range": "32.3 kJ/mol, 31% of their mean size"}, "entropy_at_298_K_and_1_bar_J_per_mol_K": 185, "zero_point_change_kJ_per_mol": -2.8}, {"change": "2 BiF5, crystal → Bi2F10 (the dimer), gas", "static_energy_kJ_per_mol": {"rev-vdW-DF2": 85.3, "r²SCAN-D4": 111.6, "r²SCAN+rVV10": 124.5, "PBE0-D4": 111.4, "range": "39.2 kJ/mol, 36% of their mean size"}, "enthalpy_at_298_K_kJ_per_mol": {"rev-vdW-DF2": 80.6, "r²SCAN-D4": 106.9, "r²SCAN+rVV10": 119.8, "PBE0-D4": 106.8, "range": "39.2 kJ/mol, 38% of their mean size"}, "entropy_at_298_K_and_1_bar_J_per_mol_K": 200, "zero_point_change_kJ_per_mol": -1.5}], "vapour_pressure_over_the_crystal": {"°C": [0, 25, 50, 100], "log10_Pa": {"rev-vdW-DF2": [0.0, 1.3, 2.4, 4.2], "r²SCAN-D4": [-5.0, -3.3, -1.8, 0.5], "r²SCAN+rVV10": [-7.4, -5.5, -3.8, -1.3], "PBE0-D4": [-4.6, -2.9, -1.5, 0.8], "range": [7.4, 6.8, 6.2, 5.5]}, "K_at_which_it_is_133_Pa_(1_Torr)": {"rev-vdW-DF2": 316, "r²SCAN-D4": 420, "r²SCAN+rVV10": 470, "PBE0-D4": 412, "range": "154 K, 38% of their mean size"}, "share_of_the_molecules_there": {"BiF5": {"rev-vdW-DF2": 0.013, "r²SCAN-D4": 0.065, "r²SCAN+rVV10": 0.15, "PBE0-D4": 0.42}, "Bi2F10 (the dimer)": {"rev-vdW-DF2": 0.99, "r²SCAN-D4": 0.93, "r²SCAN+rVV10": 0.85, "PBE0-D4": 0.58}}}, "parts_of_the_first_static_energy_kJ_per_mol": {"the_D4_term_of_r²SCAN-D4": 24.5, "the_D4_term_of_PBE0-D4": 53.8}, "in_rev-vdW-DF2": {"crystal": {"density_g_per_cm3": 5.462, "lowest_optical_modes_at_Γ_cm-1": "102 108 115 142 142 155 155 175 175 231 409 523", "space_group": "I4/m", "hall_symbol": "-I 4", "cell_Å_and_degrees": [6.533, 6.533, 4.331, 90.0, 90.0, 90.0], "fractional_sites": "Bi 0.0000 0.0000 0.0000; F 0.7905 0.4034 0.5000; F 0.0000 0.0000 0.5000"}, "gas": {"BiF5": {"search": "The learned potential OrbMol-v2 relaxed 32 shaken starts, with its groups turned and its ligands swung about the metal. DFT relaxed the shape that it has in the crystal's start, and the potential's lowest. The second ended lower, by 4.6 kJ/mol.", "net_unpaired_electrons": 0, "ligand_atoms_at_bonding_distance": "Bi has 5 F", "dipole_D": 0.0, "symmetry_within_0.3_Å": {"symmetry_number": 6}, "lowest_modes_cm-1": "68 68 178 178 193 202 202 529 543 562 569 569", "structure_Å": "Bi 0.000 0.000 0.000; F 0.587 0.825 1.723; F 1.192 1.256 -1.007; F 1.001 -1.556 -0.755; F -1.588 0.731 -0.968; F -1.192 -1.256 1.007"}, "Bi2F10 (the dimer)": {"search": "The learned potential OrbMol-v2 relaxed 40 shaken starts, with its groups turned and its ligands swung about the metal. DFT relaxed the shape that it has in the crystal's start, and the potential's lowest. They ended within 0.3 kJ/mol.", "net_unpaired_electrons": 0, "ligand_atoms_at_bonding_distance": "Bi has 6 F (×2)", "dipole_D": 0.0, "symmetry_within_0.3_Å": {"symmetry_number": 4}, "lowest_modes_cm-1": "54 56 63 64 104 107 117 120 138 145 169 171", "structure_Å": "Bi -1.284 -1.253 0.096; Bi 1.284 1.253 -0.096; F 0.251 -2.499 0.348; F -2.241 -1.892 1.727; F -2.513 0.293 -0.178; F -2.068 -2.311 -1.403; F 2.513 -0.293 0.178; F 2.068 2.311 1.403; F -0.251 2.499 -0.348; F 0.070 -0.170 -1.274; F 2.241 1.892 -1.727; F -0.070 0.170 1.274"}}}, "doubts": ["Some of these results are doubtful; see the notes after them."], "notes_on_the_results": {"doubts": ["In the relaxed crystal Bi–F is over 4% from the measured length, so the spin, the functional or the measured structure may be wrong."]}, "run_times": ["rev-vdW-DF2 relaxation of a crystal and its cell in VASP (6 atoms): 94 s on 16 vCPUs (AMD EPYC).", "rev-vdW-DF2 force constants of a crystal by finite differences in VASP (90 atoms): 741 s on 16 vCPUs (AMD EPYC).", "phonons and free energies from the force constants, in Phonopy (6 atoms): 3 s on 4 vCPUs (Intel Xeon).", "single points on a crystal, up to r²SCAN+rVV10, in VASP (6 atoms): 68 s on 16 vCPUs (AMD EPYC).", "single points on a crystal, up to PBE0, in VASP (6 atoms): 439 s on 16 vCPUs (Intel Xeon).", "a search of a molecule's shapes, with the learned potential OrbMol-v2, 2 runs (6 to 12 atoms): 20 to 54 s each on 8 vCPUs (AMD EPYC).", "rev-vdW-DF2 relaxation of a molecule in VASP, 4 runs (6 to 12 atoms): 225 to 4,369 s each on 16 vCPUs (Intel Xeon).", "rev-vdW-DF2 force constants of a molecule by finite differences in VASP, 2 runs (6 to 12 atoms): 456 to 943 s each on 16 vCPUs (AMD EPYC).", "single points on a molecule, up to r²SCAN+rVV10, in VASP, 2 runs (6 to 12 atoms): 122 to 288 s each on 16 vCPUs (AMD EPYC).", "single points on a molecule, up to PBE0, in VASP, 2 runs (6 to 12 atoms): 69 to 145 s each on 16 vCPUs (AMD EPYC)."]}